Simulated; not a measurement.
{"formula": "C9H10CeNO12", "space_group": "P-1", "property": "surface energy and band edges", "of": {"face": "(1 0 0)", "termination": "H, with O (out of HO) at 0.21 Å, H (out of HO) at 0.42 Å and 2 O at 0.89 Å beneath it as cut"}, "method": {"name": "r²SCAN+rVV10 on a slab", "program": "dft", "known_error": "Magnets with a gap are untested, and on ten faces of other crystals ionisation energies were on average 0.8 eV too low in r²SCAN and 0.4 eV off in HSE06, and up to 1.7 and 1.1 too low."}, "notes": ["The slab was started in the crystal's magnetic order, and no other was tried at the face.", "Its f electrons can settle in other orbitals than the crystal's, which isn't checked directly. In our tests that moved a metal's surface energy by about 0.1 J/m², and made an oxide's far too high.", "Layers, chains or molecules can stay where the learned potential left them, with forces under the limit, so the outer atoms' moves are unsure.", "The moments are sizes, for each element's outermost atoms, however deep those lie. Each is within a sphere whose radius is about 0.4 of its atom's shortest bond, so a change in that bond at the face changes the value by that alone.", "The cut isn't flat, but goes round some atoms.", "The slab's atoms weren't shaken in DFT, so any distortion that orders the orbitals at the face may have been missed. In our tests with a U on six faces whose ions have a choice of orbitals, shaking lowered two surface energies, by 12 and 23%.", "The slab is bare and stoichiometric. A learned potential (PET-OMat) chose its cut and starting positions, from which r²SCAN+rVV10 relaxed it, with its middle held. A reconstruction may have been missed.", "The remaining notes are on the crystal's structure and ground state.", "r²SCAN leaves the 4f electron of trivalent Ce at the Fermi level, which can make an insulator a metal. A partly filled 4f shell has several states in r²SCAN, and a calculation can end in one that is up to 0.1 eV per atom above the lowest.", "Beside the open 4f shell of trivalent Ce, Eu or Yb, the gap in r²SCAN+rVV10 usually opens at the 4f levels, and was 4 to 8 times too narrow in our tests on five oxides.", "r²SCAN+rVV10 can choose the wrong magnetic order, or give one to a crystal that really has none."], "caution": "The crystal's structure or ground state is in some doubt; see the notes after the results.", "values": {"surface_energy_J_per_m2": 0.27, "ionisation_energy_eV": 4.2, "electron_affinity_eV": 3.7, "gap_at_face_eV": 0.49, "tensile_surface_stress_averaged_over_directions_N_per_m": 0.2, "outer_atoms_move_out_from_slab_middle_A": {"H": -0.22}, "moment_within_spheres_of_topmost_atoms_μB": {"Ce": 0.92}, "their_moment_within_spheres_in_the_crystal_μB": {"Ce": 0.92}}, "structure": {"cell": {"a": 8.209, "b": 8.991, "c": 9.442, "alpha": 97.27, "beta": 115.79, "gamma": 93.74}, "sites": [["N", "2i", 0.2249, 0.0817, 0.4724], ["H", "2i", 0.0826, 0.7347, 0.0549], ["H", "2i", 0.0972, 0.3195, 0.9414], ["H", "2i", 0.1166, 0.509, 0.6775], ["H", "2i", 0.2298, 0.6004, 0.8518], ["H", "2i", 0.3219, 0.7618, 0.7186], ["H", "2i", 0.3192, 0.0705, 0.0754], ["H", "2i", 0.3928, 0.7161, 0.0996], ["H", "2i", 0.4026, 0.4772, 0.1499], ["H", "2i", 0.4849, 0.498, 0.3306], ["H", "2i", 0.458, 0.3425, 0.9427], ["Ce", "2i", 0.1705, 0.3043, 0.3058], ["C", "2i", 0.1723, 0.2537, 0.6598], ["C", "2i", 0.2162, 0.101, 0.6109], ["C", "2i", 0.2242, 0.9943, 0.8524], ["C", "2i", 0.2507, 0.9873, 0.7045], ["C", "2i", 0.271, 0.9535, 0.421], ["C", "2i", 0.2868, 0.9492, 0.2686], ["C", "2i", 0.2964, 0.8528, 0.6503], ["C", "2i", 0.308, 0.8342, 0.5066], ["C", "2i", 0.3519, 0.684, 0.4511], ["O", "2i", 0.0426, 0.3125, 0.0143], ["O", "2i", 0.0925, 0.9161, 0.8474], ["O", "2i", 0.1238, 0.6011, 0.7494], ["O", "2i", 0.1763, 0.2816, 0.7937], ["O", "2i", 0.1407, 0.3442, 0.5609], ["O", "2i", 0.2213, 0.5794, 0.3913], ["O", "2i", 0.2858, 0.075, 0.2198], ["O", "2i", 0.3026, 0.8262, 0.2021], ["O", "2i", 0.35, 0.0768, 0.9812], ["O", "2i", 0.4188, 0.6293, 0.0426], ["O", "2i", 0.4214, 0.4192, 0.2357], ["O", "2i", 0.4866, 0.3302, 0.5242]], "relaxed_in": "r²SCAN+rVV10", "starting_structure": "a measured one from the Crystallography Open Database", "slab": {"atoms": 198, "thickness_A": 22.0, "surface_cell": {"a": 8.99, "b": 9.44, "gamma": 97.3}}}, "ground_state": {"method": "r²SCAN+rVV10", "program": "dft", "energy_above_hull_meV_per_atom": 106, "magnetic_order": "antiferromagnetic", "kind_of_order_is_decided_in_this_method": false}, "notes_on_the_results": {"notes": ["A calculation of the band edges in HSE06 failed.", "The cut breaks 2.4 Ce–O (2.49 Å) bonds per nm², besides 2.4 H···O (2.11 Å) hydrogen bonds, for the two new faces together.", "The remaining notes are on the crystal's structure and ground state.", "The crystal's relaxation moved far from the starting structure.", "The magnetic order is undecided, since the lowest states are too close to rank with confidence."]}, "run_times": {"this_property": ["The learned potential PET-OMat, first guess at the structure, which DFT may not use (66 atoms): 32 s on 4 vCPUs (AMD EPYC).", "The learned potential PET-OMat, screening and relaxations of candidate slabs, 6 runs: from 8 s (at most 96 atoms) to 31 min (at most 200 atoms, 14 faces) on 16 vCPUs, summing to 44 min.", "r²SCAN+rVV10 relaxation in a fixed cell, 5 runs (9 k-points, spin-polarised, cell with vacuum): from 8.1 min (132 atoms, 11 steps) to 20 min (198 atoms, 10 steps) on 16 vCPUs, summing to 67 min.", "r²SCAN+rVV10 single point, 10 runs (spin-polarised): from 2.2 min (132 atoms, 4 k-points, cell with vacuum) to 15 min (198 atoms, 12 k-points, cell with vacuum) on 16 vCPUs (Intel Xeon), summing to 68 min.", "r²SCAN+rVV10 single point with band energies, 4 runs (spin-polarised): from 94 s (66 atoms, 18 k-points, bands at 1 k-point) to 22 min (198 atoms, 12 k-points, bands at 17 k-points, cell with vacuum) on 16 vCPUs (Intel Xeon), summing to 46 min.", "HSE06 single point with band energies (66 atoms, 18 k-points, bands at 2 k-points, spin-polarised): 86 min on 32 vCPUs (Intel Xeon).", "HSE06 single point, with its SCF unconverged, 3 runs (132 atoms, 4 k-points, spin-polarised, cell with vacuum): 22 to 39 min each on 32 vCPUs (Intel Xeon), summing to 87 min.", "HSE06 single point, unfinished (132 atoms, 4 k-points, spin-polarised, cell with vacuum): 13 h on 32 vCPUs (Intel Xeon).", "Together these used 552 vCPU-hours.", "These runs were for 3 cuts of its faces together."]}}